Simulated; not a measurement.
{"subject": "Diffusion of P along the Σ19 (116)[1-10] symmetric tilt boundary of Mo (bcc)", "series": ["Solutes and the host's own atoms diffusing along the Σ19 (116)[1-10] symmetric tilt boundary of Mo (bcc), in which the moving element changes", "Diffusion of P along grain boundaries of Mo (bcc), in which the boundary changes", "Diffusion of P along the Σ19 (116)[1-10] symmetric tilt boundary of metals, in which the host changes"], "method": "Plane-wave PAW r²SCAN, at a cutoff of 450 eV, with no spin–orbit coupling, zero-point energy, tunnelling or entropy. The periodic cell has 108 sites and one defect, 8.2 Å from its images. Its size is fixed, as are the atoms at its second boundary, 14.1 Å away. The perfect crystal's cell has 128 sites, and meshes that are about as dense. A learned potential proposed the defect's forms and the hops between them, some of several atoms at once, within about 4.5 Å of the boundary. An optimiser of ours then relaxed on r²SCAN's forces the forms that might be lowest, and the forms and saddles of the lowest routes, aiming at 0.03 eV/Å, on 6 k-points and with a Gaussian smearing of 0.25 eV. Those runs had no spin. It passed by those of the host's hops that the potential, corrected by the case's DFT results, put about 0.3 eV or more under their route's top. For some lesser hop it found only a path that stays under the route's top, and no saddle. Hops in which atoms pass from site to site in a ring round the cell were left out. Each relaxed hop was traced from end to end, in steps that move no atom by more than about 1 Å, so a short one may have no points but its ends and its top. No frequencies were calculated. Each energy is a single point on 32 k-points, with a search for lower electronic states, extrapolated from a smearing of 0.15 eV. There the program solves a few k-points and interpolates to the rest, and the search's trials take a coarser mesh. The other methods are such single points on r²SCAN's deciding structures, on 32 k-points, scaled to their own volume of Mo: PBEsol (300 eV, lengths × 0.9932) and RPBE (300 eV, lengths × 1.008). Lengths, charges and moments are r²SCAN's. A route is a chain of hops that carries P on without end, at least partly along the named direction, and its migration barrier is its highest point over that defect's lowest form. A guest and its vacancy or extra atom travel together, within about half the cell's width, so routes on which they part are left out. Each activation energy counts from the lowest state in its own cell, so where the boundary binds the mover it can have a higher one than the crystal and still carry more. An activation energy adds the cost of forming that defect from the lowest state of P in the same cell, with the host's atoms taken from or given to the perfect crystal.", "known_errors": "In random cases without a gap, a second search, twice as hard and on another potential, changed the easiest direction's value by 0.03 eV on average (2% of the mean value), and by over 0.1 eV in 4 of 32, and the other direction's by 0.02 eV on average (1% of the mean value), and by over 0.1 eV in 3 of 32. In tests, mostly of metals' grain boundaries, a new search in a cell of about twice the area changed the easiest direction's value by 0.15 eV on average (8% of the mean value), and by over 0.1 eV in 7 of 12, and the other direction's by 0.13 eV on average (6% of the mean value), and by over 0.1 eV in 3 of 11. One ordered boundary or interface at 0 K isn't a real one, which is more disordered and has many routes.", "lab_check": "This sort missed its lab check, of activation energies in metals. Differences between guests in one metal were off by 0.41 eV, or 148% of their measured size. Differences between metals' self-diffusion were off by 0.50 eV, or 54% of their measured size. Most guests' measurements are of the triple product, which includes segregation, and were compared with the route's top over the guest in the perfect crystal. The median of three of our higher-energy boundaries stood for a polycrystal. Each was taken in its easiest direction, though a real polycrystal needs the harder ones too.", "clean_boundary": {"method": "r²SCAN", "crystal": "bcc", "sigma": 19, "disorientation_deg": 26.53, "energy_J_m2": 2.155, "excess_volume_A": 0.3, "work_of_separation_J_m2": 4.65, "roomiest_hole_radius_A": 2.23, "roomiest_hole_radius_in_the_bulk_A": 1.76, "repeat_in_coincidence_cells": 1, "found_by": "A search of 2,052 trials on interatomic potentials, ranked by the learned PET-MAD, varied the grains' slide, the boundary's number of atoms and its repeat, at the crystal's composition. r²SCAN relaxed the lowest candidates, and this is the lowest of those that ended soundly, or the simplest that ties with it. Another form lies within 3% of its energy."}, "doubts": ["Some of these results are doubtful; see the notes after them."], "in_the_perfect_crystal": [{"defect": "P on a site", "searched": {"PET-MAD": {"starts": 5, "forms": 1}, "r²SCAN": {"forms": 1}}, "forms": [{"form": "A", "P": {"neighbours_A": {"Mo": [2.72, 2.72, 2.72, 2.72, 2.72, 2.72, 2.72, 2.72, 3.14, 3.14, 3.14, 3.14, 3.14, 3.14]}, "next_atom_beyond_those_A": 4.45, "Voronoi_volume_A3": 15.5, "from_the_nearest_Mo_site_A": 0.0, "Bader_charge_e": -1.04}, "over_the_lowest_form_eV": {"r²SCAN": 0.0}}], "lowest_form_over_the_lowest_state_of_P_here_eV": {"r²SCAN": 0.0, "PBEsol": 0.0, "RPBE": 0.0}}, {"defect": "P in place of Mo, with one Mo vacancy", "searched": {"PET-MAD": {"starts": 25, "forms": 6, "paths": 16}, "r²SCAN": {"forms": 2, "paths": 2}}, "forms": [{"form": "A", "P": {"neighbours_A": {"Mo": [2.65, 2.65, 2.66, 2.78, 2.78, 2.79, 2.88, 2.99, 2.99, 3.0, 3.25, 3.25, 3.25]}, "next_atom_beyond_those_A": 4.29, "Voronoi_volume_A3": 17.2, "from_the_nearest_Mo_site_A": 0.19, "Bader_charge_e": -0.99}, "emptiest_Mo_site_before_it_was_emptied": {"neighbours_A": {"Mo": [2.73, 2.73, 2.73, 2.73, 2.73, 2.73, 2.73, 2.73, 3.15, 3.15, 3.15, 3.15, 3.15, 3.15]}, "next_atom_beyond_those_A": 4.46, "Voronoi_volume_A3": 15.6}, "nearest_atom_to_that_site_now_A": 2.54, "P_to_that_A": 2.54, "over_the_lowest_form_eV": {"r²SCAN": 0.0}}, {"form": "B", "P": {"neighbours_A": {"Mo": [2.66, 2.66, 2.66, 2.66, 2.76, 2.76, 2.77, 2.77, 3.12, 3.13, 3.13, 3.13, 3.23]}, "next_atom_beyond_those_A": 4.37, "Voronoi_volume_A3": 15.7, "from_the_nearest_Mo_site_A": 0.08, "Bader_charge_e": -1.08}, "emptiest_Mo_site_before_it_was_emptied": {"neighbours_A": {"Mo": [2.73, 2.73, 2.73, 2.73, 2.73, 2.73, 2.73, 2.73, 3.15, 3.15, 3.15, 3.15, 3.15, 3.15]}, "next_atom_beyond_those_A": 4.46, "Voronoi_volume_A3": 15.6}, "nearest_atom_to_that_site_now_A": 2.7, "P_to_that_A": 3.07, "over_the_lowest_form_eV": {"r²SCAN": 0.15}}], "lowest_form_over_the_lowest_state_of_P_here_eV": {"r²SCAN": 2.67, "PBEsol": 2.69, "RPBE": 2.44}, "main_hops": [{"hop": 1, "between_forms": ["A", "A"], "atoms_that_move_A": [["P", 2.36]], "P_at_the_top": {"neighbours_A": {"Mo": [2.58, 2.58, 2.58, 2.58, 2.58, 2.59]}, "next_atom_beyond_those_A": 3.43, "Voronoi_volume_A3": 18.7, "Bader_charge_e": -0.85}, "top_over_its_two_ends_eV": {"r²SCAN": [0.28, 0.28]}, "top_over_the_lowest_form_eV": {"r²SCAN": 0.28}}, {"hop": 2, "between_forms": ["A", "B"], "atoms_that_move_A": [["Mo", 2.67]], "Mo_at_the_top": {"neighbours_A": {"Mo": [2.62, 2.62, 2.72, 2.73, 2.74], "P": [2.62]}, "next_atom_beyond_those_A": 3.14, "Voronoi_volume_A3": 19.2, "Bader_charge_e": 0.23}, "top_over_its_two_ends_eV": {"r²SCAN": [1.37, 1.22]}, "top_over_the_lowest_form_eV": {"r²SCAN": 1.37}}], "lowest_route_in_any_direction": {"hops_in_a_repeat": 5, "repeat_A": 2.74, "highest_hop": 2, "migration_barrier_eV": {"r²SCAN": 1.37, "PBEsol": 1.21, "RPBE": 1.18}}}, {"defect": "P as an interstitial, or on a site beside an interstitial Mo atom", "searched": {"PET-MAD": {"starts": 39, "forms": 2, "paths": 25}, "r²SCAN": {"forms": 1, "paths": 1}}, "forms": [{"form": "A", "P": {"neighbours_A": {"Mo": [2.16, 2.16, 2.31, 2.31, 2.31, 2.31]}, "next_atom_beyond_those_A": 3.55, "Voronoi_volume_A3": 11.5, "from_the_nearest_Mo_site_A": 1.58, "Bader_charge_e": -1.06}, "over_the_lowest_form_eV": {"r²SCAN": 0.0}}], "lowest_form_over_the_lowest_state_of_P_here_eV": {"r²SCAN": 3.84, "PBEsol": 4.06, "RPBE": 3.55}, "main_hops": [{"hop": 1, "between_forms": ["A", "A"], "atoms_that_move_A": [["P", 1.57]], "P_at_the_top": {"neighbours_A": {"Mo": [2.19, 2.2, 2.2, 2.21, 2.74, 2.76, 2.78, 2.81]}, "next_atom_beyond_those_A": 3.65, "Voronoi_volume_A3": 12.1, "Bader_charge_e": -0.94}, "top_over_its_two_ends_eV": {"r²SCAN": [0.38, 0.38]}, "top_over_the_lowest_form_eV": {"r²SCAN": 0.38}}], "lowest_route_in_any_direction": {"hops_in_a_repeat": 2, "repeat_A": 3.15, "highest_hop": 1, "migration_barrier_eV": {"r²SCAN": 0.38, "PBEsol": 0.3, "RPBE": 0.31}}}], "at_the_boundary": [{"defect": "P on a site", "searched": {"PET-MAD": {"starts": 33, "forms": 15}, "r²SCAN": {"forms": 2}}, "forms": [{"form": "A", "P": {"height_A": 0.53, "neighbours_A": {"Mo": [2.48, 2.49, 2.5, 2.57, 2.57, 2.59, 2.59, 2.76, 2.77, 3.16, 3.16]}, "next_atom_beyond_those_A": 4.15, "Voronoi_volume_A3": 13.5, "from_the_nearest_Mo_site_A": 0.05, "Bader_charge_e": -1.2}, "over_the_lowest_form_eV": {"r²SCAN": 0.0}}], "lowest_form_over_the_lowest_state_of_P_here_eV": {"r²SCAN": 0.0, "PBEsol": 0.0, "RPBE": 0.0}}, {"defect": "P in place of Mo, with one Mo vacancy", "searched": {"PET-MAD": {"starts": 292, "forms": 267, "paths": 962}, "r²SCAN": {"forms": 39, "paths": 21, "further_tops_looked_at": 64}}, "forms": [{"form": "A", "P": {"height_A": 0.53, "neighbours_A": {"Mo": [2.47, 2.5, 2.51, 2.58, 2.58, 2.58, 2.58, 2.67, 2.7, 3.14, 3.14]}, "next_atom_beyond_those_A": 4.06, "Voronoi_volume_A3": 13.3, "from_the_nearest_Mo_site_A": 0.06, "Bader_charge_e": -1.16}, "emptiest_Mo_site_before_it_was_emptied": {"height_A": 0.49, "neighbours_A": {"Mo": [2.55, 2.56, 2.62, 2.63, 2.63, 2.65, 2.65, 2.83, 2.92, 3.11, 3.11]}, "next_atom_beyond_those_A": 4.13, "Voronoi_volume_A3": 14.7}, "nearest_atom_to_that_site_now_A": 2.39, "P_to_that_A": 4.46, "over_the_lowest_form_eV": {"r²SCAN": 0.0}}, {"form": "B", "P": {"height_A": 0.47, "neighbours_A": {"Mo": [2.46, 2.47, 2.5, 2.52, 2.52, 2.6, 2.64, 2.75, 3.11, 3.16]}, "next_atom_beyond_those_A": 3.85, "Voronoi_volume_A3": 14.3, "from_the_nearest_Mo_site_A": 0.07, "Bader_charge_e": -1.19}, "emptiest_Mo_site_before_it_was_emptied": {"height_A": 0.89, "neighbours_A": {"Mo": [2.59, 2.62, 2.63, 2.63, 2.64, 2.64, 2.76, 2.81, 2.97, 3.21, 3.21]}, "next_atom_beyond_those_A": 3.73, "Voronoi_volume_A3": 15.7}, "nearest_atom_to_that_site_now_A": 2.32, "P_to_that_A": 2.63, "over_the_lowest_form_eV": {"r²SCAN": 0.34}}, {"form": "C", "P": {"height_A": 0.93, "neighbours_A": {"Mo": [2.43, 2.45, 2.48, 2.54, 2.54, 2.57, 2.67, 2.82, 3.02]}, "next_atom_beyond_those_A": 3.2, "Voronoi_volume_A3": 14.3, "from_the_nearest_Mo_site_A": 0.2, "Bader_charge_e": -1.18}, "emptiest_Mo_site_before_it_was_emptied": {"height_A": 0.49, "neighbours_A": {"Mo": [2.55, 2.56, 2.62, 2.63, 2.63, 2.65, 2.65, 2.83, 2.92, 3.11, 3.11]}, "next_atom_beyond_those_A": 4.13, "Voronoi_volume_A3": 14.7}, "nearest_atom_to_that_site_now_A": 2.27, "P_to_that_A": 2.6, "over_the_lowest_form_eV": {"r²SCAN": 0.43}}, {"form": "D", "P": {"height_A": 0.44, "neighbours_A": {"Mo": [2.46, 2.54, 2.54, 2.59, 2.63, 2.63, 2.7, 2.85, 3.04, 3.05]}, "next_atom_beyond_those_A": 4.05, "Voronoi_volume_A3": 16.0, "from_the_nearest_Mo_site_A": 0.11, "Bader_charge_e": -1.12}, "emptiest_Mo_site_before_it_was_emptied": {"height_A": 1.06, "neighbours_A": {"Mo": [2.56, 2.7, 2.73, 2.73, 2.78, 2.78, 2.92, 3.07, 3.07, 3.09, 3.21, 3.21, 3.24, 3.27]}, "next_atom_beyond_those_A": 4.38, "Voronoi_volume_A3": 16.5}, "nearest_atom_to_that_site_now_A": 2.46, "P_to_that_A": 2.46, "over_the_lowest_form_eV": {"r²SCAN": 1.92}}, {"form": "E", "P": {"height_A": 0.74, "neighbours_A": {"Mo": [2.56, 2.57, 2.57, 2.59, 2.74, 2.74, 2.87, 3.03, 3.04]}, "next_atom_beyond_those_A": 3.59, "Voronoi_volume_A3": 17.1, "from_the_nearest_Mo_site_A": 0.62, "Bader_charge_e": -1.04}, "emptiest_Mo_site_before_it_was_emptied": {"height_A": 0.49, "neighbours_A": {"Mo": [2.55, 2.56, 2.62, 2.63, 2.63, 2.65, 2.65, 2.83, 2.92, 3.11, 3.11]}, "next_atom_beyond_those_A": 4.13, "Voronoi_volume_A3": 14.7}, "nearest_atom_to_that_site_now_A": 2.42, "P_to_that_A": 2.84, "over_the_lowest_form_eV": {"r²SCAN": 2.26}}, {"form": "F", "P": {"height_A": 0.5, "neighbours_A": {"Mo": [2.41, 2.42, 2.48, 2.49, 2.52, 2.53, 2.54, 2.79]}, "next_atom_beyond_those_A": 3.44, "Voronoi_volume_A3": 14.1, "from_the_nearest_Mo_site_A": 1.62, "Bader_charge_e": -1.2}, "emptiest_Mo_site_before_it_was_emptied": {"height_A": 1.87, "neighbours_A": {"Mo": [2.62, 2.62, 2.65, 2.65, 2.68, 2.68, 2.76, 2.88, 3.02, 3.19, 3.19, 3.25, 3.25]}, "next_atom_beyond_those_A": 4.24, "Voronoi_volume_A3": 15.7}, "nearest_atom_to_that_site_now_A": 1.87, "P_to_that_A": 4.41, "host_atoms_well_off_their_sites": 2, "over_the_lowest_form_eV": {"r²SCAN": 2.37}}, {"form": "G", "P": {"height_A": 0.44, "neighbours_A": {"Mo": [2.4, 2.41, 2.45, 2.5, 2.53, 2.56, 2.83]}, "next_atom_beyond_those_A": 3.37, "Voronoi_volume_A3": 16.6, "from_the_nearest_Mo_site_A": 1.62, "Bader_charge_e": -1.08}, "emptiest_Mo_site_before_it_was_emptied": {"height_A": 0.49, "neighbours_A": {"Mo": [2.55, 2.56, 2.62, 2.63, 2.63, 2.65, 2.65, 2.83, 2.92, 3.11, 3.11]}, "next_atom_beyond_those_A": 4.13, "Voronoi_volume_A3": 14.7}, "nearest_atom_to_that_site_now_A": 2.42, "P_to_that_A": 2.66, "host_atoms_well_off_their_sites": 2, "over_the_lowest_form_eV": {"r²SCAN": 2.65}}], "main_hops": [{"hop": 1, "between_forms": ["B", "one that isn't listed"], "atoms_that_move_A": [["Mo", 1.59], ["Mo", 0.87]], "Mo_at_the_top": {"height_A": 1.48, "neighbours_A": {"P": [2.39], "Mo": [2.55, 2.61, 2.78, 2.87, 2.95, 3.08]}, "next_atom_beyond_those_A": 3.24, "Voronoi_volume_A3": 18.3, "Bader_charge_e": 0.17}, "top_over_the_lowest_form_eV": {"r²SCAN": 0.94}}, {"hop": 2, "between_forms": ["C", "one that isn't listed"], "atoms_that_move_A": [["Mo", 1.6], ["Mo", 0.86]], "Mo_at_the_top": {"height_A": 1.09, "neighbours_A": {"P": [2.4], "Mo": [2.55, 2.59, 2.76, 2.87, 2.9, 2.96]}, "next_atom_beyond_those_A": 3.25, "Voronoi_volume_A3": 18.0, "Bader_charge_e": 0.15}, "top_over_the_lowest_form_eV": {"r²SCAN": 0.94}}, {"hop": 3, "between_forms": ["C", "B"], "atoms_that_move_A": [["P", 2.6]], "P_at_the_top": {"height_A": 0.22, "neighbours_A": {"Mo": [2.3, 2.31, 2.53, 2.58]}, "next_atom_beyond_those_A": 2.84, "Voronoi_volume_A3": 16.0, "Bader_charge_e": -1.02}, "top_over_its_two_ends_eV": {"r²SCAN": [0.53, 0.63]}, "top_over_the_lowest_form_eV": {"r²SCAN": 0.96}}, {"hop": 4, "between_forms": ["D", "E"], "atoms_that_move_A": [["P", 2.73]], "P_at_the_top": {"height_A": 0.32, "neighbours_A": {"Mo": [2.54, 2.56, 2.56, 2.61, 2.66, 2.66]}, "next_atom_beyond_those_A": 3.18, "Voronoi_volume_A3": 17.7, "Bader_charge_e": -0.87}, "top_over_its_two_ends_eV": {"r²SCAN": [0.88, 0.54]}, "top_over_the_lowest_form_eV": {"r²SCAN": 2.8}}, {"hop": 5, "between_forms": ["G", "F"], "atoms_that_move_A": [["Mo", 2.06], ["Mo", 0.95]], "Mo_at_the_top": {"height_A": 1.3, "neighbours_A": {"Mo": [2.4, 2.44]}, "next_atom_beyond_those_A": 2.74, "Voronoi_volume_A3": 19.4, "Bader_charge_e": 0.15}, "top_over_its_two_ends_eV": {"r²SCAN": [0.35, 0.63]}, "top_over_the_lowest_form_eV": {"r²SCAN": 3.0}}], "lowest_route_along_[1-10]": {"hops_in_a_repeat": 6, "repeat_A": {"[1-10]": 4.46, "[33-1]": 0.0}, "highest_hop": 3, "migration_barrier_eV": {"r²SCAN": 0.96, "PBEsol": 0.92, "RPBE": 0.84}}, "lowest_route_along_[33-1]": {"hops_in_a_repeat": 19, "repeat_A": {"[1-10]": 4.46, "[33-1]": 6.87}, "highest_hop": 5, "migration_barrier_eV": {"r²SCAN": 3.0, "PBEsol": 2.96, "RPBE": 2.7}}}, {"defect": "P as an interstitial, or on a site beside an interstitial Mo atom", "searched": {"PET-MAD": {"starts": 234, "forms": 104, "paths": 793}, "r²SCAN": {"forms": 28, "paths": 19, "further_tops_looked_at": 17}}, "forms": [{"form": "A", "P": {"height_A": 0.53, "neighbours_A": {"Mo": [2.46, 2.46, 2.48, 2.51, 2.51, 2.55, 2.66]}, "next_atom_beyond_those_A": 3.11, "Voronoi_volume_A3": 14.9, "from_the_nearest_Mo_site_A": 1.63, "Bader_charge_e": -1.1}, "host_atoms_well_off_their_sites": 2, "over_the_lowest_form_eV": {"r²SCAN": 0.0}}, {"form": "B", "P": {"height_A": 0.45, "neighbours_A": {"Mo": [2.35, 2.43, 2.45, 2.47, 2.47, 2.48, 2.51]}, "next_atom_beyond_those_A": 3.14, "Voronoi_volume_A3": 13.5, "from_the_nearest_Mo_site_A": 2.13, "Bader_charge_e": -1.17}, "over_the_lowest_form_eV": {"r²SCAN": 0.17}}, {"form": "C", "P": {"height_A": 0.91, "neighbours_A": {"Mo": [2.33, 2.39, 2.46, 2.47, 2.5, 2.54, 2.56]}, "next_atom_beyond_those_A": 3.06, "Voronoi_volume_A3": 13.7, "from_the_nearest_Mo_site_A": 1.97, "Bader_charge_e": -1.16}, "over_the_lowest_form_eV": {"r²SCAN": 0.31}}, {"form": "D", "P": {"height_A": 2.2, "neighbours_A": {"Mo": [2.43, 2.49, 2.56, 2.56, 2.59, 2.6, 2.62]}, "next_atom_beyond_those_A": 3.0, "Voronoi_volume_A3": 15.2, "from_the_nearest_Mo_site_A": 1.3, "Bader_charge_e": -1.09}, "Mo_atom_farthest_off_a_site": {"height_A": 0.02, "neighbours_A": {"Mo": [2.29, 2.45, 2.68, 2.68, 2.83, 2.86, 2.92, 2.92, 3.0]}, "next_atom_beyond_those_A": 3.37, "Voronoi_volume_A3": 16.0, "from_the_nearest_Mo_site_A": 1.75}, "P_to_that_A": 5.2, "host_atoms_well_off_their_sites": 3, "over_the_lowest_form_eV": {"r²SCAN": 2.12}}, {"form": "E", "P": {"height_A": 3.14, "neighbours_A": {"Mo": [2.3, 2.38, 2.43, 2.67, 2.69, 2.72, 2.79, 2.8, 2.8]}, "next_atom_beyond_those_A": 3.14, "Voronoi_volume_A3": 13.9, "from_the_nearest_Mo_site_A": 0.56, "Bader_charge_e": -1.07}, "Mo_atom_farthest_off_a_site": {"height_A": 0.05, "neighbours_A": {"Mo": [2.33, 2.48, 2.66, 2.66, 2.72, 2.83, 2.88, 2.96, 2.99]}, "next_atom_beyond_those_A": 3.24, "Voronoi_volume_A3": 15.7, "from_the_nearest_Mo_site_A": 1.85}, "P_to_that_A": 4.81, "host_atoms_well_off_their_sites": 2, "over_the_lowest_form_eV": {"r²SCAN": 2.78}}], "main_hops": [{"hop": 1, "between_forms": ["B", "C"], "atoms_that_move_A": [["P", 2.6]], "P_at_the_top": {"height_A": 0.27, "neighbours_A": {"Mo": [2.25, 2.25, 2.5, 2.53]}, "next_atom_beyond_those_A": 2.81, "Voronoi_volume_A3": 14.9, "Bader_charge_e": -0.99}, "top_over_its_two_ends_eV": {"r²SCAN": [0.89, 0.75]}, "top_over_the_lowest_form_eV": {"r²SCAN": 1.06}}, {"hop": 2, "between_forms": ["D", "E"], "atoms_that_move_A": [["P", 1.56], ["Mo", 1.44]], "P_at_the_top": {"height_A": 2.71, "neighbours_A": {"Mo": [2.32, 2.41, 2.42, 2.64, 2.64, 2.73, 2.73, 2.82, 2.83]}, "next_atom_beyond_those_A": 3.39, "Voronoi_volume_A3": 14.0, "Bader_charge_e": -1.07}, "top_over_its_two_ends_eV": {"r²SCAN": [0.83, 0.17]}, "top_over_the_lowest_form_eV": {"r²SCAN": 2.95}}], "lowest_route_along_[1-10]": {"hops_in_a_repeat": 2, "repeat_A": {"[1-10]": 4.46, "[33-1]": 0.0}, "highest_hop": 1, "migration_barrier_eV": {"r²SCAN": 1.06, "PBEsol": 1.11, "RPBE": 1.03}}, "lowest_route_along_[33-1]": {"hops_in_a_repeat": 7, "repeat_A": {"[1-10]": 4.46, "[33-1]": 6.87}, "highest_hop": 2, "migration_barrier_eV": {"r²SCAN": 2.95, "PBEsol": 2.77, "RPBE": 2.74}}}], "result": {"in the perfect crystal": {"carried_in_r²SCAN_by": "P in place of Mo, with one Mo vacancy", "activation_energy_eV": {"r²SCAN": 4.04, "PBEsol": 3.9, "RPBE": 3.62}}, "along [1-10]": {"carried_in_r²SCAN_by": "P as an interstitial, or on a site beside an interstitial Mo atom", "activation_energy_eV": {"r²SCAN": 1.25, "PBEsol": 1.34, "RPBE": 1.16}}, "along [33-1]": {"carried_in_r²SCAN_by": "P as an interstitial, or on a site beside an interstitial Mo atom", "activation_energy_eV": {"r²SCAN": 3.14, "PBEsol": 3.0, "RPBE": 2.87}}, "segregation_energy_eV_negative_if_bound": {"r²SCAN": -2.51, "PBEsol": -2.38, "RPBE": -2.32}, "easiest_top_over_the_lowest_state_in_the_perfect_crystal_eV": {"r²SCAN": -1.26, "PBEsol": -1.04, "RPBE": -1.15}, "easiest_direction_less_the_perfect_crystal_eV": {"r²SCAN": -2.79, "PBEsol": -2.56, "RPBE": -2.45}, "agreement": "The methods agree on the sign. In r²SCAN, PBEsol and RPBE the activation energy is lower along the boundary. They span 0.34 eV, or 12% of the largest.", "with_the_segregation_energy_counted": {"about": "That difference plus the segregation energy is the change in the activation energy of the flux of P, while it's dilute and in equilibrium with the perfect crystal. A strongly bound one soon fills its sites, and then gains less.", "easiest_direction_less_the_perfect_crystal_eV": {"r²SCAN": -5.3, "PBEsol": -4.94, "RPBE": -4.77}, "agreement": "The methods agree on the sign. In r²SCAN, PBEsol and RPBE that flux has a lower activation energy along the boundary. They span 0.53 eV, or 10% of the largest."}, "log10_rates": {"about": "The common logarithm of (kT/h) exp(−E/kT), per second, with that activation energy as E. The prefactor is assumed, and entropies and correlation are left out, so it may be off by a few powers of ten.", "at_100_C": {"easiest direction": {"r²SCAN": -4.0, "PBEsol": -5.2, "RPBE": -2.8, "spread": 2.4}, "perfect crystal": {"r²SCAN": -41.7, "PBEsol": -39.8, "RPBE": -36.0, "spread": 5.7}}, "at_400_C": {"easiest direction": {"r²SCAN": 3.8, "PBEsol": 3.1, "RPBE": 4.5, "spread": 1.4}, "perfect crystal": {"r²SCAN": -17.1, "PBEsol": -16.1, "RPBE": -14.0, "spread": 3.1}}}}, "structures": {"of": "P as an interstitial, or on a site beside an interstitial Mo atom, at the boundary, relaxed in r²SCAN", "cell_A": [[4.4559, 6.867, 0.0], [-4.4559, 6.867, 0.0], [0.0, 0.0, 28.1964]], "boundary_at_z_A": 14.1, "symbols": "Mo Mo Mo Mo Mo Mo Mo Mo Mo Mo Mo Mo Mo Mo Mo Mo Mo Mo Mo Mo Mo Mo Mo Mo Mo Mo Mo Mo Mo Mo Mo Mo Mo Mo Mo Mo Mo Mo Mo Mo Mo Mo Mo Mo Mo Mo Mo Mo Mo Mo Mo Mo Mo Mo Mo Mo Mo Mo Mo Mo Mo Mo Mo Mo Mo Mo Mo Mo Mo Mo Mo Mo Mo Mo Mo Mo Mo Mo Mo Mo Mo Mo Mo Mo Mo Mo Mo Mo Mo Mo Mo Mo Mo Mo Mo Mo Mo Mo Mo Mo Mo Mo Mo Mo Mo Mo Mo Mo P", "lowest_form_A": [[1.11, 2.81, 0.49], [3.34, 4.98, 0.5], [1.11, 0.24, 1.03], [3.34, 2.45, 1.87], [3.34, 0.03, 26.59], [1.11, 4.84, 27.13], [3.34, 2.54, 27.31], [1.11, 9.68, 0.49], [3.34, 11.85, 0.5], [1.11, 7.11, 1.03], [3.34, 9.32, 1.87], [3.34, 6.89, 26.59], [1.11, 11.71, 27.13], [3.34, 9.41, 27.31], [1.11, 4.7, 2.19], [3.34, 6.81, 2.62], [1.11, 2.09, 3.31], [3.34, 4.31, 3.72], [1.11, 6.46, 4.21], [3.34, 1.75, 4.78], [1.11, 3.94, 5.26], [3.34, 6.11, 5.74], [1.11, 1.4, 6.29], [3.34, 3.58, 6.78], [1.11, 5.74, 7.28], [3.34, 1.04, 7.81], [1.11, 3.21, 8.31], [3.34, 5.39, 8.81], [1.1, 0.69, 9.33], [3.33, 2.85, 9.83], [1.11, 5.04, 10.3], [3.34, 0.34, 10.88], [1.11, 2.48, 11.38], [3.32, 4.68, 11.79], [1.18, 6.86, 12.41], [3.36, 2.05, 12.92], [1.12, 4.32, 13.23], [3.31, 3.95, 14.64], [3.22, 6.54, 14.2], [1.13, 4.38, 16.03], [3.37, 2.09, 16.34], [1.06, 0.04, 16.9], [3.34, 4.74, 17.44], [1.12, 2.54, 17.88], [3.35, 0.38, 18.36], [1.13, 5.1, 18.96], [3.35, 2.91, 19.41], [1.12, 0.76, 19.93], [3.35, 5.45, 20.44], [1.12, 3.29, 20.95], [3.35, 1.11, 21.42], [1.12, 5.83, 21.99], [3.35, 3.65, 22.47], [1.12, 1.48, 22.97], [3.34, 6.19, 23.49], [1.12, 4.03, 24.01], [3.34, 1.82, 24.44], [1.12, 6.55, 25.06], [3.34, 4.42, 25.53], [1.12, 2.18, 25.94], [1.11, 11.57, 2.19], [3.34, 13.68, 2.62], [1.11, 8.96, 3.31], [3.34, 11.18, 3.72], [1.11, 13.33, 4.21], [3.34, 8.62, 4.78], [1.11, 10.8, 5.26], [3.34, 12.98, 5.74], [1.11, 8.26, 6.29], [3.34, 10.44, 6.78], [1.11, 12.61, 7.28], [3.33, 7.91, 7.81], [1.11, 10.08, 8.31], [3.34, 12.26, 8.8], [1.11, 7.56, 9.33], [3.34, 9.73, 9.85], [1.11, 11.9, 10.3], [3.34, 7.2, 10.88], [1.11, 9.35, 11.37], [3.34, 11.58, 11.8], [1.05, 13.73, 12.36], [3.34, 8.98, 12.95], [1.06, 11.21, 13.23], [3.32, 10.94, 14.63], [1.13, 8.8, 14.66], [4.28, 13.43, 14.62], [1.07, 11.23, 16.05], [3.36, 8.98, 16.27], [1.19, 6.91, 16.86], [3.36, 11.62, 17.43], [1.13, 9.39, 17.9], [3.36, 7.26, 18.38], [1.12, 11.96, 18.96], [3.36, 9.79, 19.39], [1.12, 7.62, 19.93], [3.35, 12.32, 20.44], [1.12, 10.16, 20.95], [3.35, 7.98, 21.43], [1.12, 12.7, 21.99], [3.35, 10.52, 22.46], [1.12, 8.35, 22.97], [3.34, 13.05, 23.49], [1.12, 10.89, 24.02], [3.34, 8.69, 24.44], [1.12, 13.42, 25.06], [3.34, 11.28, 25.53], [1.12, 9.04, 25.94], [1.1, 1.85, 14.64], [1.83, -0.59, 14.62]], "top_of_the_easiest_route_A": [[1.11, 2.81, 0.49], [3.34, 4.98, 0.5], [1.11, 0.24, 1.03], [3.34, 2.45, 1.87], [3.34, 0.03, 26.59], [1.11, 4.84, 27.13], [3.34, 2.54, 27.31], [1.11, 9.68, 0.49], [3.34, 11.85, 0.5], [1.11, 7.11, 1.03], [3.34, 9.32, 1.87], [3.34, 6.89, 26.59], [1.11, 11.71, 27.13], [3.34, 9.41, 27.31], [1.13, 4.7, 2.19], [3.37, 6.8, 2.62], [1.14, 2.06, 3.3], [3.38, 4.28, 3.72], [1.16, 6.43, 4.2], [3.39, 1.71, 4.78], [1.17, 3.9, 5.25], [3.4, 6.06, 5.73], [1.19, 1.35, 6.28], [3.42, 3.52, 6.78], [1.19, 5.69, 7.26], [3.43, 0.97, 7.82], [1.2, 3.14, 8.3], [3.44, 5.31, 8.78], [1.23, 0.6, 9.33], [3.44, 2.76, 9.85], [1.23, 4.95, 10.26], [3.45, 0.23, 10.89], [1.23, 2.35, 11.38], [3.46, 4.59, 11.76], [1.46, 6.82, 12.25], [3.42, 1.92, 13.02], [1.21, 4.17, 13.15], [3.33, 4.07, 14.58], [1.05, 1.91, 14.64], [3.26, 6.64, 15.19], [1.02, 4.48, 15.97], [3.22, 2.26, 16.39], [0.9, 0.12, 16.9], [3.23, 4.82, 17.44], [1.0, 2.64, 17.87], [3.22, 0.47, 18.42], [1.01, 5.17, 18.94], [3.25, 2.98, 19.43], [1.02, 0.81, 19.93], [3.26, 5.51, 20.45], [1.03, 3.34, 20.95], [3.26, 1.16, 21.45], [1.04, 5.88, 21.99], [3.28, 3.7, 22.48], [1.06, 1.52, 22.97], [3.29, 6.22, 23.5], [1.07, 4.06, 24.02], [3.3, 1.85, 24.45], [1.08, 6.57, 25.06], [3.32, 4.44, 25.54], [1.1, 2.19, 25.94], [1.13, 11.56, 2.19], [3.37, 13.66, 2.62], [1.14, 8.93, 3.3], [3.38, 11.15, 3.72], [1.16, 13.3, 4.2], [3.39, 8.58, 4.78], [1.17, 10.76, 5.25], [3.41, 12.93, 5.73], [1.18, 8.22, 6.27], [3.42, 10.39, 6.78], [1.2, 12.55, 7.27], [3.43, 7.84, 7.8], [1.2, 10.01, 8.3], [3.44, 12.19, 8.79], [1.23, 7.49, 9.3], [3.45, 9.65, 9.85], [1.22, 11.83, 10.29], [3.53, 7.12, 10.82], [1.22, 9.26, 11.35], [3.45, 11.46, 11.76], [1.2, 13.63, 12.48], [3.4, 8.84, 13.04], [1.13, 11.08, 13.18], [3.28, 10.96, 14.58], [1.06, 8.72, 14.68], [2.95, 13.59, 15.45], [1.01, 11.32, 16.0], [3.23, 9.09, 16.31], [1.01, 6.97, 16.81], [3.22, 11.68, 17.47], [1.01, 9.48, 17.88], [3.22, 7.32, 18.38], [1.01, 12.02, 18.96], [3.24, 9.84, 19.42], [1.02, 7.67, 19.91], [3.26, 12.38, 20.45], [1.03, 10.2, 20.95], [3.26, 8.03, 21.44], [1.04, 12.74, 21.99], [3.28, 10.56, 22.47], [1.06, 8.39, 22.97], [3.29, 13.09, 23.5], [1.07, 10.92, 24.02], [3.3, 8.72, 24.44], [1.08, 13.44, 25.06], [3.32, 11.3, 25.54], [1.1, 9.06, 25.94], [-0.03, 6.23, 13.83]]}, "notes_on_the_results": {"doubts": ["For P in place of Mo, with one Mo vacancy, at the boundary: in this narrow cell it can travel through its periodic image, by a closed row of displaced atoms or by leaving a part of itself behind, which is no lone defect's route. Such forms, and the hops whose proposed paths do so, were set aside. "]}, "run_times": ["search for forms and paths on the learned potential PET-MAD, 46 runs (107 to 129 atoms): 2 to 851 s each on 8 vCPUs (AMD EPYC, AMD EPYC 9755, Intel Xeon).", "search for forms and paths on the learned potential PET-MAD, 4 runs (107 to 109 atoms): 39 to 2,787 s each on 16 vCPUs (AMD EPYC, AMD EPYC 9755, Intel Xeon).", "force constants on the learned potential PET-MAD, from which DFT's optimiser starts, 34 runs (107 to 109 atoms): 23 to 198 s each on 8 vCPUs (AMD EPYC, AMD EPYC 9755, Intel Xeon).", "r²SCAN relaxations of forms, paths and saddles in the DFT code, 50 runs (107 to 109 atoms): 10 to 222 s each on one H100.", "r²SCAN single point, with a search for lower electronic states, in the DFT code, 27 runs (107 to 129 atoms): 32 to 53 s each on one H100.", "PBEsol stresses of the perfect crystal, for its lattice, in the DFT code (1 atoms): 5 s on 16 vCPUs (AMD EPYC).", "PBEsol single point, with a search for lower electronic states, in the DFT code, 9 runs (107 to 109 atoms): 428 to 640 s each on 8 vCPUs (AMD EPYC 9755, Intel Xeon).", "RPBE stresses of the perfect crystal, for its lattice, in the DFT code (1 atoms): 4 s on 16 vCPUs (AMD EPYC).", "RPBE single point, with a search for lower electronic states, in the DFT code, 9 runs (107 to 109 atoms): 484 to 889 s each on 8 vCPUs (AMD EPYC, AMD EPYC 9755).", "r²SCAN single point, with a search for lower electronic states, in the DFT code (108 atoms): 41 s on one H200.", "r²SCAN relaxations of forms, paths and saddles in the DFT code, 7 runs (127 to 129 atoms): 489 to 1,175 s each on 8 vCPUs (AMD EPYC 9755).", "PBEsol single point, with a search for lower electronic states, in the DFT code, 5 runs (127 to 129 atoms): 22 to 29 s each on one H100.", "RPBE single point, with a search for lower electronic states, in the DFT code, 5 runs (127 to 129 atoms): 16 to 22 s each on one H100.", "r²SCAN single point, with a search for lower electronic states, in the DFT code (128 atoms): 265 s on 16 vCPUs (AMD EPYC).", "PBEsol single point, with a search for lower electronic states, in the DFT code (128 atoms): 143 s on 16 vCPUs (AMD EPYC).", "RPBE single point, with a search for lower electronic states, in the DFT code (128 atoms): 108 s on 16 vCPUs (AMD EPYC)."]}